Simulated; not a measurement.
{"formula": "GeN2I2", "space_group": "C2/m", "property": "refractive index and optical absorption", "method": {"name": "r²SCAN+rVV10 by independent particles, moved to HSE06's gap, without excitons, local fields, phonons or spin–orbit coupling", "program": "dft", "known_error": "In our tests on 54 crystals with direct gaps over 1.2 eV, it missed the refractive index measured below the gap by 3% on average, while Abbe numbers were about a quarter too high, and absorption near the edge was often only half the measured."}, "notes": ["Local fields would lower the index and the absorption most for light polarised perpendicular to its layers. In our tests on four layered semiconductors, that index less the one within the layers was 0.2 to 0.6 too high, so a large birefringence may be half the real one, and a small one many times too small or of the wrong sign.", "The onsets share the error of HSE06's gap. In our tests on 150 semiconductors to which it gave 1 to 4 eV, HSE06 missed the measured gap by 0.3 eV on average, and was up to about 1 eV too narrow in ionic ones.", "Coordinates of k are in the reciprocal axes of the conventional cell.", "The remaining notes are on the crystal's structure and ground state.", "The gap in r²SCAN+rVV10 is typically 20 to 30% too narrow, by our tests.", "With spin–orbit coupling a gap in r²SCAN+rVV10 is usually too narrow, so it needn't be nearer the real one than the gap without."], "caution": "Some of these results are doubtful; see the notes after them.", "values": {"refractive_index_at_long_wavelengths": 2.36, "electronic_permittivity": 5.58, "refractive_index_at_589_nm": 2.58, "refractive_index_at_589_nm_by_polarisation": {"perpendicular to the ab plane": 2.4, "along b": 2.65, "along a": 2.68}, "birefringence_at_long_wavelengths": 0.193, "birefringence_at_589_nm": 0.282, "abbe_number": 7.7, "onset_of_direct_absorption_at_1_per_μm_eV": 3.22, "onset_above_band_gap_eV": 0.41, "onset_of_direct_absorption_at_10_per_μm_eV": 3.23, "direct_absorption_at_589_nm_per_μm": 0, "efficiency_of_an_ideal_solar_cell_0.5_μm_thick_by_direct_absorption_percent": 2.3}, "structure": {"cell": {"a": 7.285, "b": 4.218, "c": 10.182, "beta": 97.7}, "sites": [["Ge", "2a", 0, 0, 0], ["N", "4i", 0.0627, 0, 0.4758], ["I", "4i", 0.3661, 0, 0.1737]], "relaxed_in": "r²SCAN+rVV10", "starting_structure": "a calculated one from the Alexandria database"}, "ground_state": {"method": "r²SCAN+rVV10", "program": "dft", "energy_above_hull_meV_per_atom": 26, "magnetic_order": "none"}, "notes_on_the_results": {"notes": ["Every transition is moved up by 0.46 eV, which makes the least direct gap 3.22 eV, as in HSE06. The band gap in HSE06 is 2.81 eV, and without phonons nothing is absorbed between the two.", "The transition across r²SCAN+rVV10's least direct gap, at a point near k = (0.14, 0.13, 0.23), is allowed: its Kane energy 2|p|²/m is 1.70 eV, as a mean over polarisations.", "Up to 10 eV, the mean ε₂, smoothed by 0.1 eV, has peaks of 12 at 4.8 eV, 1.6 at 7.1 eV and 4.0 at 8.9 eV.", "Sunlight (AM1.5G) offers 3.0 mA/cm² above the band gap of 2.81 eV, of which a film 500 nm thick on a mirror, with no reflection at its front, absorbs 1.0 by direct transitions. With only the radiative loss of a perfect absorber with that gap, a film's efficiency would be 2.3%. With so indirect a gap a real film also absorbs with a phonon's help, as silicon does, and could be far more efficient.", "Spin–orbit coupling, which is left out, narrows the least direct gap by 0.15 eV, and may move the onsets by as much."]}, "run_times": {"this_property": ["HSE06 single point with band energies (5 atoms, 72 k-points, bands at 6 k-points): 20 s on 16 vCPUs (Intel Xeon).", "r²SCAN+rVV10 single point with independent-particle optics (5 atoms, 120 k-points, 60-point k-mesh for the optics, 57 bands, k·p interpolation between the k-points): 37 s on 4 vCPUs (Intel Xeon).", "r²SCAN+rVV10 single point with independent-particle optics (5 atoms, 120 k-points, 1 k-point for the optics, 12 empty bands): 20 s on 4 vCPUs (Intel Xeon).", "Together these used 9.1 vCPU-minutes."]}}